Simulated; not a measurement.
{"formula": "CsRbTe5", "space_group": "Cm", "property": "band gap", "method": {"name": "HSE06, without phonons or spin–orbit coupling, but for the values that name the coupling", "program": "dft", "known_error": "In our tests on 27 semiconductors to which it gave under 1 eV, HSE06 missed the measured gap by 0.2 eV on average."}, "notes": ["HSE06's band edges were sought on its k-mesh, at points where the ground state's bands lie at or near their edges, and where its own levels pointed to a narrower gap. So a place that symmetry doesn't fix is usually taken from those bands, and is only rough.", "The change that spin–orbit coupling makes to the gap is from HSE06 made self-consistent with it.", "In our tests on 16 gaps under 4 eV, HSE06 with the coupling was 0.2 eV narrower than measured on average, and it can be 1 eV narrower in an ionic crystal.", "Coordinates of k are in the reciprocal axes of the conventional cell."], "values": {"band_gap_eV": 0.96, "gap_type": "indirect", "valence_top_at": "Γ", "conduction_bottom_at": "near k = (0.9, 0.37, −0.44)", "least_direct_gap_eV": 1.23, "least_direct_gap_at": "Γ", "band_gap_with_spin_orbit_eV": 0.86, "least_direct_gap_with_spin_orbit_eV": 1.16}, "structure": {"cell": {"a": 11.929, "b": 9.25, "c": 5.778, "beta": 117.54}, "sites": [["Cs", "2a", 0, 0, 0], ["Rb", "2a", 0.3617, 0, 0.7152], ["Te", "2a", 0.6808, 0, 0.3587], ["Te", "4b", 0.0901, 0.2658, 0.6014], ["Te", "4b", 0.2742, 0.2619, 0.122]], "relaxed_in": "r²SCAN+rVV10", "starting_structure": "a calculated one from the Open Quantum Materials Database"}, "ground_state": {"method": "r²SCAN+rVV10", "program": "dft", "energy_above_hull_meV_per_atom": 4, "band_gap_eV": 0.6, "band_gap_with_spin_orbit_eV": 0.53, "magnetic_order": "none"}, "run_times": {"this_property": ["HSE06 single point with band energies, 2 runs (7 atoms): 7 s (18 k-points, bands at 1 k-point) and 21 s (75 k-points, bands at 8 k-points) on 16 vCPUs.", "HSE06+SOC single point with band energies (7 atoms, 18 k-points, bands at 1 k-point): 1.7 min on 16 vCPUs (Intel Xeon).", "Together these used 35 vCPU-minutes."]}}